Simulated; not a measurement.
{"molecule": "Mo(CO)3(PF3)", "what": "How tricarbonyl(trifluorophosphine)molybdenum ionises, takes up an electron and breaks into ions, in the gas", "formula": "C3F3MoO3P", "ligands": {"CO": "carbonyl", "PF3": "trifluorophosphine"}, "about": "Each species is calculated as one molecule in vacuum, in its lowest form found. Molecules are chosen to fill series, and some have never been made.", "series": ["The ions of M(CO)3(PF3), in the gas", "The ions of Mo(CO)3L (L neutral), in the gas", "The ions of Mo(CO)ₙ(PF3), in the gas", "The ions of Mo(CO)₄₋ₙ(PF3)ₙ, in the gas", "Ions by the loss of CO from M(CO)3(PF3), in the gas", "Ions by the loss of CO from Mo(CO)3L (L neutral), in the gas", "Ions by the loss of CO from Mo(CO)ₙ(PF3), in the gas", "Ions by the loss of PF3 from M(CO)3(PF3), in the gas", "Ions by the loss of L from Mo(CO)3L (L neutral), in the gas", "Ions by the loss of PF3 from Mo(CO)ₙ(PF3), in the gas"], "method": {"program": "PySCF 2.15.1, with density fitting. Our own code converges most of its orbitals, by direct minimisation, moves the atoms, and does some of its sums in a faster order.", "structures": "Relaxed in ωB97X-D3(BJ) and def2-TZVP (def2-SVP on C and H past 12 atoms), with core potentials beyond Kr, and with diffuse s and p functions for an anion. Differences of its forces gave the harmonic vibrations. Hirshfeld's charges and spins rest on spherical, spin-restricted Hartree–Fock atoms in their ground configurations, with fractional fillings.", "search": "A neutral's shapes, conformers and spins were searched with the learned potential OrbMol-v2, and then with DFT. Each ion was relaxed in its likely spins, first in def2-SVP, from the neutral's structure, from forms that the potential proposed and, with up to 8 atoms, from stretched and bent ones. It's the lowest form that any start reached, even if its bonds changed. Other isomers weren't searched for, and may lie lower.", "energies": "Differences of single points on those structures, with all electrons and scalar relativity (X2C), in x2c-TZVPPall with diffuse s, p and d functions (on H, x2c-TZVPall with a diffuse s). Each electronic state is the lowest found in ωB97X-D3(BJ), and the other methods start from it. Open shells are unrestricted, and so is a singlet where that was found to lower it. The main method is ωB97M-V, whose VV10 term is added after convergence, and B2GP-PLYP is a double hybrid. Each species has the spin that is lowest in ωB97M-V, unless all three other functionals put another lower. PBE0, and r²SCAN more so, tend to spread a hole or an extra electron too widely, which makes such ions too stable. An anion counts only if it holds its electron, in ωB97M-V and at its own structure, since the energy of one that doesn't depends on the basis.", "shared_terms": "Every method's value includes the same spin–orbit shift, from two-component X2C with Boettger's screening, in a split-valence basis, with 30% exact and 70% non-collinear Slater exchange, whose spin part is scaled where a transition metal's spin would otherwise change. In tests that scaling itself lowered a state by up to 0.14 eV (2% of an ionisation energy), and which states had it isn't recorded. The shift can also miss much of a degenerate level's lowering, which matters most in small radicals of heavy metals. Adiabatic values and thresholds are for 0 K, with the same unscaled zero-point energies. Vertical ones have none. An affinity is positive where the anion lies below the neutral.", "neutrals_whose_search_was_refined_in_PBE0-D3(BJ)_in_dft": ["CO", "Mo(CO)3", "PF3"]}, "checks_against_measurements": ["On 24 measured vertical ionisation energies of transition metals' compounds (d⁰ and d¹⁰ halides and oxides, metallocenes and two carbonyls), ωB97M-V is off by a mean of 0.22 eV (2.3%), which passes the limit of 5% that was set beforehand, as do its trends. It had no case like this one, so this counts as unchecked.", "On 23 measured adiabatic ionisation energies of transition metals' compounds (small oxides, carbonyls, Cp compounds and three monofluorides), ωB97M-V is off by a mean of 0.22 eV (2.9%), which passes the limit of 5% that was set beforehand, as do its trends. It had no case like this one, so this counts as unchecked.", "On 36 measured adiabatic electron affinities of transition metals' compounds (mostly oxides and carbonyls, with only two halides), ωB97M-V is off by a mean of 0.20 eV (9.8%), which passes the limit of 12% that was set beforehand, as do its trends. It had no case like this one, so this counts as unchecked.", "On 14 measured vertical detachment energies (two thirds of them of metal halides' closed-shell anions), ωB97M-V is off by a mean of 0.13 eV (2.7%), but that is too few to judge. It gave no value for 1 more. Its mean signed error is -2.0%, and its largest is 0.22 eV. Its differences between related molecules are 17% off, and 5 of the 5 that are clearly not zero have the right sign. The other methods' mean errors are PBE0-D3(BJ) 11.1% on 14, r²SCAN-D4 15.0% on 14, B2GP-PLYP-D3(BJ) 5.4% on 14, CCSD(T) 1.2% on 14.", "On 16 measured thresholds of dissociative ionisation (of halomethanes, three hydrides and three carbonyls), ωB97M-V is off by a mean of 0.25 eV (2.1%), which passes the limit of 3% that was set beforehand, as do its trends. It had no case like this one, so this counts as unchecked.", "Vertical affinities and the other thresholds have no check of their own."], "check_of_the_search": "120 of these molecules, of up to 25 atoms, were drawn at random and calculated again from other starts, with twice the search. Of 63 main-group ones, 59 kept their ionisation energies and adiabatic affinity within 0.05 eV (about 0.5% of an ionisation energy), and in 1 a value changed by over 0.2 eV or only one search found the ion. Of 57 with a transition metal, 54 kept their ionisation energies and adiabatic affinity within 0.05 eV (about 0.5% of an ionisation energy), and in none a value changed by over 0.2 eV or only one search found the ion.", "check_in_a_second_code": "Psi4 1.11 repeated ωB97M-V's single points for 56 small molecules drawn at random, from its own first guess and with no search for the electronic state. Of 99 adiabatic ionisation energies and affinities, 88 agree within 0.02 eV (about 0.2% of an ionisation energy, or 1% of an affinity), and 9 differ by over 0.1 eV. In 8 of those Psi4's total energies are the higher, as they would be if it stopped in a higher state. The median difference is 0.3 meV. ", "doubts": ["Some of these results are doubtful; see the notes after them."], "ionisation": {"vertical_ionisation_energy": {"eV": {"ωB97M-V": 8.3, "PBE0-D3(BJ)": 8.52, "r²SCAN-D4": 8.59, "B2GP-PLYP-D3(BJ)": 8.68}, "agreement": "They agree on its sign, and span 0.38 eV (5% of ωB97M-V's).", "of_which_eV": {"spin–orbit": -0.01}}, "adiabatic_ionisation_energy": {"eV": {"ωB97M-V": 7.81, "PBE0-D3(BJ)": 8.15, "r²SCAN-D4": 8.24, "B2GP-PLYP-D3(BJ)": 8.3}, "agreement": "They agree on its sign, and span 0.49 eV (6% of ωB97M-V's).", "of_which_eV": {"zero-point": -0.01, "spin–orbit": 0.0}}, "the_ion's_relaxation_from_the_neutral's_structure_in_ωB97M-V_eV": -0.48, "the_orbital_that_is_emptied_in_ωB97M-V": {"percent_on": {"Mo 4d": 69, "O 2p": 19, "C 2p": 9}, "rms_radius_Å": 1.7, "without_that_electron_it_is_a": "doublet"}}, "attachment": {"vertical_electron_affinity": {"eV": {"ωB97M-V": 1.42, "PBE0-D3(BJ)": 1.57, "r²SCAN-D4": 1.63, "B2GP-PLYP-D3(BJ)": 1.59}, "agreement": "They agree on its sign, and span 0.21 eV (15% of ωB97M-V's).", "of_which_eV": {"spin–orbit": 0.01}}, "adiabatic_electron_affinity": {"eV": {"ωB97M-V": 1.73, "PBE0-D3(BJ)": 1.87, "r²SCAN-D4": 1.99, "B2GP-PLYP-D3(BJ)": 1.89}, "agreement": "They agree on its sign, and span 0.26 eV (15% of ωB97M-V's).", "of_which_eV": {"zero-point": 0.04, "spin–orbit": 0.0}}, "anion's_vertical_detachment_energy": {"eV": {"ωB97M-V": 1.96, "PBE0-D3(BJ)": 2.1, "r²SCAN-D4": 2.14, "B2GP-PLYP-D3(BJ)": 2.08}, "agreement": "They agree on its sign, and span 0.18 eV (9% of ωB97M-V's).", "of_which_eV": {"spin–orbit": 0.0}}, "the_ion's_relaxation_from_the_neutral's_structure_in_ωB97M-V_eV": -0.27, "the_extra_electron's_orbital_in_the_relaxed_anion_in_ωB97M-V": {"percent_on": {"C 2p": 34, "Mo 4d": 24, "Mo 5s": 14, "O 2p": 13, "P 3s": 4, "beyond the free atoms' filled and partly filled shells": 7}, "rms_radius_Å": 2.2, "without_that_electron_it_is_a": "singlet"}}, "breaking": {"a_threshold_is": "The least energy that an electron has to bring, for two parts at rest in their lowest forms. An ion can appear later than that, since no barrier or rate of breaking is calculated, and attachment happens only at the molecule's resonances, which aren't calculated either. A negative threshold means that the step gives out energy. To break a bond into neutrals or an ion pair, an electron usually has to excite the molecule first, which can take several eV more than the energy given. Only the breaks that are listed were calculated, and another, such as one within a ligand or the loss of H2 or HX, may need less.", "breaks": [{"parts": [{"species": "Mo(CO)2(PF3)", "name": "dicarbonyl(trifluorophosphine)molybdenum", "spins": {"Mo(CO)2(PF3)": "singlet", "Mo(CO)2(PF3)⁺": "doublet", "Mo(CO)2(PF3)⁻": "doublet"}, "in_ωB97M-V_eV": {"adiabatic ionisation energy": 7.79, "adiabatic electron affinity": 1.27}}, {"species": "CO", "name": "carbon monoxide", "spins": {"CO": "singlet", "CO⁺": "doublet"}, "in_ωB97M-V_eV": {"adiabatic ionisation energy": 14.21}, "notes": ["No form of CO⁻ was found that holds its electron and lies less than 1 eV above CO, in ωB97X-D3(BJ) and without zero-point energy."]}], "thresholds": [{"bond dissociation energy at 0 K": "Mo(CO)3(PF3) → Mo(CO)2(PF3) + CO", "eV": {"ωB97M-V": 1.46, "PBE0-D3(BJ)": 1.7, "r²SCAN-D4": 1.75, "B2GP-PLYP-D3(BJ)": 1.64}, "agreement": "They agree on its sign, and span 0.29 eV (20% of ωB97M-V's).", "of_which_eV": {"zero-point": -0.08, "spin–orbit": 0.0}}, {"dissociative ionisation": "e⁻ + Mo(CO)3(PF3) → Mo(CO)2(PF3)⁺ + CO + 2 e⁻", "eV": {"ωB97M-V": 9.24, "PBE0-D3(BJ)": 9.76, "r²SCAN-D4": 9.87, "B2GP-PLYP-D3(BJ)": 9.9}, "agreement": "They agree on its sign, and span 0.66 eV (7% of ωB97M-V's).", "of_which_eV": {"zero-point": -0.09, "spin–orbit": 0.0}, "dissociation_energy_of_Mo(CO)3(PF3)⁺_into_these_in_ωB97M-V_eV": 1.43}, {"dissociative ionisation": "e⁻ + Mo(CO)3(PF3) → Mo(CO)2(PF3) + CO⁺ + 2 e⁻", "eV": {"ωB97M-V": 15.67, "PBE0-D3(BJ)": 15.68, "r²SCAN-D4": 15.58, "B2GP-PLYP-D3(BJ)": 15.66}, "agreement": "They agree on its sign, and span 0.10 eV (1% of ωB97M-V's).", "of_which_eV": {"zero-point": -0.07, "spin–orbit": 0.0}, "dissociation_energy_of_Mo(CO)3(PF3)⁺_into_these_in_ωB97M-V_eV": 7.86}, {"dissociative attachment": "e⁻ + Mo(CO)3(PF3) → Mo(CO)2(PF3)⁻ + CO", "eV": {"ωB97M-V": 0.18, "PBE0-D3(BJ)": 0.27, "r²SCAN-D4": 0.25, "B2GP-PLYP-D3(BJ)": 0.15}, "agreement": "They agree on its sign, and span 0.12 eV (67% of ωB97M-V's).", "of_which_eV": {"zero-point": -0.1, "spin–orbit": -0.01}, "dissociation_energy_of_Mo(CO)3(PF3)⁻_into_these_in_ωB97M-V_eV": 1.91}, {"ion pair": "e⁻ + Mo(CO)3(PF3) → Mo(CO)2(PF3)⁻ + CO⁺ + e⁻", "eV": {"ωB97M-V": 14.4, "PBE0-D3(BJ)": 14.25, "r²SCAN-D4": 14.08, "B2GP-PLYP-D3(BJ)": 14.18}, "agreement": "They agree on its sign, and span 0.32 eV (2% of ωB97M-V's).", "of_which_eV": {"zero-point": -0.09, "spin–orbit": -0.01}}]}, {"parts": [{"species": "Mo(CO)3", "name": "tricarbonylmolybdenum", "spins": {"Mo(CO)3": "singlet", "Mo(CO)3⁺": "doublet", "Mo(CO)3⁻": "doublet"}, "in_ωB97M-V_eV": {"adiabatic ionisation energy": 7.71, "adiabatic electron affinity": 1.08}}, {"species": "PF3", "name": "phosphorus trifluoride", "spins": {"PF3": "singlet", "PF3⁺": "doublet", "PF3⁻": "doublet"}, "in_ωB97M-V_eV": {"adiabatic ionisation energy": 11.4, "adiabatic electron affinity": -0.36}}], "thresholds": [{"bond dissociation energy at 0 K": "Mo(CO)3(PF3) → Mo(CO)3 + PF3", "eV": {"ωB97M-V": 1.4, "PBE0-D3(BJ)": 1.5, "r²SCAN-D4": 1.48, "B2GP-PLYP-D3(BJ)": 1.56}, "agreement": "They agree on its sign, and span 0.16 eV (11% of ωB97M-V's).", "of_which_eV": {"zero-point": -0.05, "spin–orbit": 0.0}}, {"dissociative ionisation": "e⁻ + Mo(CO)3(PF3) → Mo(CO)3⁺ + PF3 + 2 e⁻", "eV": {"ωB97M-V": 9.12, "PBE0-D3(BJ)": 9.57, "r²SCAN-D4": 9.68, "B2GP-PLYP-D3(BJ)": 9.81}, "agreement": "They agree on its sign, and span 0.69 eV (8% of ωB97M-V's).", "of_which_eV": {"zero-point": -0.07, "spin–orbit": 0.0}, "dissociation_energy_of_Mo(CO)3(PF3)⁺_into_these_in_ωB97M-V_eV": 1.3}, {"dissociative ionisation": "e⁻ + Mo(CO)3(PF3) → Mo(CO)3 + PF3⁺ + 2 e⁻", "eV": {"ωB97M-V": 12.8, "PBE0-D3(BJ)": 12.68, "r²SCAN-D4": 12.5, "B2GP-PLYP-D3(BJ)": 12.81}, "agreement": "They agree on its sign, and span 0.31 eV (2% of ωB97M-V's).", "of_which_eV": {"zero-point": -0.02, "spin–orbit": 0.0}, "dissociation_energy_of_Mo(CO)3(PF3)⁺_into_these_in_ωB97M-V_eV": 4.99}, {"dissociative attachment": "e⁻ + Mo(CO)3(PF3) → Mo(CO)3⁻ + PF3", "eV": {"ωB97M-V": 0.33, "PBE0-D3(BJ)": 0.22, "r²SCAN-D4": 0.12, "B2GP-PLYP-D3(BJ)": 0.22}, "agreement": "They agree on its sign, and span 0.21 eV (64% of ωB97M-V's).", "of_which_eV": {"zero-point": -0.06, "spin–orbit": -0.01}, "dissociation_energy_of_Mo(CO)3(PF3)⁻_into_these_in_ωB97M-V_eV": 2.06}, {"dissociative attachment": "e⁻ + Mo(CO)3(PF3) → Mo(CO)3 + PF3⁻", "eV": {"ωB97M-V": 1.77, "PBE0-D3(BJ)": 1.7, "r²SCAN-D4": 1.65, "B2GP-PLYP-D3(BJ)": 1.9}, "agreement": "They agree on its sign, and span 0.25 eV (14% of ωB97M-V's).", "of_which_eV": {"zero-point": -0.13, "spin–orbit": 0.0}, "dissociation_energy_of_Mo(CO)3(PF3)⁻_into_these_in_ωB97M-V_eV": 3.5}, {"ion pair": "e⁻ + Mo(CO)3(PF3) → Mo(CO)3⁺ + PF3⁻ + e⁻", "eV": {"ωB97M-V": 9.48, "PBE0-D3(BJ)": 9.78, "r²SCAN-D4": 9.85, "B2GP-PLYP-D3(BJ)": 10.15}, "agreement": "They agree on its sign, and span 0.67 eV (7% of ωB97M-V's).", "of_which_eV": {"zero-point": -0.15, "spin–orbit": 0.0}}]}], "notes": ["In ωB97M-V the lowest dissociative ionisation here is e⁻ + Mo(CO)3(PF3) → Mo(CO)3⁺ + PF3 + 2 e⁻, at 9.12 eV. It's the lowest in the other methods too.", "In ωB97M-V the lowest dissociative attachment here is e⁻ + Mo(CO)3(PF3) → Mo(CO)2(PF3)⁻ + CO, at 0.18 eV. Another is lower in PBE0-D3(BJ) and r²SCAN-D4."]}, "structures": [{"species": "Mo(CO)3(PF3)", "spin": "singlet", "spins_relaxed": ["singlet", "triplet", "quintet"], "starts_relaxed": {"by the learned potential": 42, "by DFT": 8}, "in_ωB97X-D3(BJ)": {"parts": [{"part": "Mo", "count": 1, "Hirshfeld_charge_e": 0.34}, {"part": "CO", "count": 2, "distances_Å": {"Mo–C": 1.92}, "Hirshfeld_charge_e": -0.15}, {"part": "CO", "count": 1, "distances_Å": {"Mo–C": 2.051}, "Hirshfeld_charge_e": -0.04}, {"part": "PF3", "count": 1, "distances_Å": {"Mo–P": 2.331}, "Hirshfeld_charge_e": 0.0}], "angles_degrees": {"C–Mo–C": [87], "C–Mo–P": [86, 171]}, "zero_point_energy_eV": 0.981, "atoms_Å": "Mo 0.000 0.000 0.000; C 0.149 1.517 -1.168; O 0.261 2.415 -1.878; C 1.603 0.754 1.034; O 2.551 1.198 1.477; C 1.264 -0.882 -1.145; O 2.029 -1.386 -1.841; F -2.087 -2.274 -1.490; P -1.633 -0.770 -1.476; F -3.062 -0.119 -1.525; F -1.295 -0.642 -2.995"}}, {"species": "Mo(CO)3(PF3)⁺", "spin": "doublet", "⟨S²⟩_in_ωB97M-V": 0.75, "spins_relaxed": ["doublet", "quartet"], "electronic_energies_of_other_low_spins_over_this_one_eV": {"quartet": {"ωB97M-V": 0.26, "PBE0-D3(BJ)": 0.38, "r²SCAN-D4": 0.54, "B2GP-PLYP-D3(BJ)": 0.46}}, "starts_relaxed": {"by the learned potential": 38, "by DFT": 5}, "in_ωB97X-D3(BJ)": {"parts": [{"part": "Mo", "count": 1, "Hirshfeld_charge_e": 0.54, "Hirshfeld_spin": 0.77}, {"part": "CO", "count": 2, "distances_Å": {"Mo–C": 2.106}, "Hirshfeld_charge_e": 0.09, "Hirshfeld_spin": 0.03}, {"part": "CO", "count": 1, "distances_Å": {"Mo–C": 1.985}, "Hirshfeld_charge_e": 0.05, "Hirshfeld_spin": 0.1}, {"part": "PF3", "count": 1, "distances_Å": {"Mo–P": 2.301}, "Hirshfeld_charge_e": 0.22, "Hirshfeld_spin": 0.07}], "angles_degrees": {"C–Mo–C": [84, 97, 179], "C–Mo–P": [83, 85, 95]}, "zero_point_energy_eV": 0.97, "atoms_Å": "Mo 0.000 0.000 0.000; C -0.186 -1.928 -0.827; O -0.335 -2.952 -1.267; C 0.226 1.916 0.846; O 0.296 2.955 1.271; C -1.060 0.948 -1.386; O -1.670 1.497 -2.164; F -2.895 -1.597 0.386; P -2.078 -0.396 0.904; F -3.146 0.712 0.804; F -2.073 -0.663 2.425"}}, {"species": "Mo(CO)3(PF3)⁻", "spin": "doublet", "⟨S²⟩_in_ωB97M-V": 0.76, "spins_relaxed": ["doublet", "quartet"], "starts_relaxed": {"by the learned potential": 38, "by DFT": 6}, "in_ωB97X-D3(BJ)": {"parts": [{"part": "Mo", "count": 1, "Hirshfeld_charge_e": 0.07, "Hirshfeld_spin": 0.51}, {"part": "CO", "count": 1, "distances_Å": {"Mo–C": 1.907}, "Hirshfeld_charge_e": -0.28, "Hirshfeld_spin": 0.03}, {"part": "CO", "count": 2, "distances_Å": {"Mo–C": 2.025}, "Hirshfeld_charge_e": -0.26, "Hirshfeld_spin": 0.24}, {"part": "PF3", "count": 1, "distances_Å": {"Mo–P": 2.194}, "Hirshfeld_charge_e": -0.27, "Hirshfeld_spin": -0.01}], "angles_degrees": {"C–Mo–C": [90, 170], "C–Mo–P": [84, 95]}, "zero_point_energy_eV": 0.937, "atoms_Å": "Mo 0.000 0.000 0.000; C -1.091 -1.235 0.960; O -1.752 -1.985 1.560; C -1.397 1.445 0.245; O -2.269 2.195 0.370; C 1.541 -1.313 0.031; O 2.350 -2.140 0.033; F -0.845 -2.441 -2.100; P -0.945 -0.880 -1.773; F -0.588 -0.430 -3.279; F -2.524 -0.822 -2.013"}}], "notes_on_the_results": {"doubts": ["ωB97M-V lies 0.51 eV outside the other functionals' range for e⁻ + Mo(CO)3(PF3) → Mo(CO)2(PF3)⁺ + CO + 2 e⁻ (and over 0.3 eV for the adiabatic ionisation energy and 1 more threshold), so the main value is unsure. In smaller compounds of transition metals where it did so, CCSD(T) usually lay towards the others."]}, "run_times": ["search over shapes, conformers and spins, with the learned potential OrbMol-v2, 2 runs (9 to 11 atoms): 32 to 38 s each on 4 vCPUs (AMD EPYC).", "ωB97X-D3(BJ) relaxations of a neutral species, with its vibrations, and its single points in four functionals and with spin–orbit coupling, and its ions at that structure, its Hartree–Fock orbitals and its dipole in small fields, in PySCF, 3 runs (7 to 11 atoms): 567 to 2,907 s each on 8 vCPUs (AMD EPYC, Intel Xeon).", "search over the ions' shapes, conformers and spins, with the learned potential OrbMol-v2, 4 runs (4 to 11 atoms): 19 to 81 s each on 4 vCPUs (AMD EPYC).", "ωB97X-D3(BJ) relaxations of a cation, with its vibrations, and its single points in four functionals and with spin–orbit coupling, in PySCF, 3 runs (7 to 11 atoms): 955 to 3,249 s each on 8 vCPUs (Intel Xeon).", "ωB97X-D3(BJ) relaxations of an anion, with its vibrations, and its single points in four functionals and with spin–orbit coupling, in PySCF, 3 runs (7 to 11 atoms): 1,132 to 4,354 s each on 8 vCPUs (AMD EPYC, Intel Xeon).", "ωB97X-D3(BJ) relaxations of a neutral species, with its vibrations, and its single points in four functionals and with spin–orbit coupling, and its ions at that structure, its Hartree–Fock orbitals and its dipole in small fields, in PySCF, 2 runs (2 to 4 atoms): 21 to 63 s each on 4 vCPUs (AMD EPYC).", "ωB97X-D3(BJ) relaxations of a cation, with its vibrations, and its single points in four functionals and with spin–orbit coupling, in PySCF, 2 runs (2 to 4 atoms): 26 to 135 s each on 4 vCPUs (AMD EPYC).", "ωB97X-D3(BJ) relaxations of an anion, in PySCF (2 atoms): 14 s on 4 vCPUs (AMD EPYC).", "ωB97X-D3(BJ) relaxations of an anion, with its vibrations, and its single points in four functionals and with spin–orbit coupling, in PySCF (4 atoms): 226 s on 4 vCPUs (AMD EPYC)."]}